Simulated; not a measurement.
{"formula": "CsZnPdF5", "space_group": "Imma", "property": "band gap", "method": {"name": "HSE06, without phonons or spin–orbit coupling, but for the values that name the coupling", "program": "dft", "known_error": "We have no test on such crystals, and in our tests on nine compounds of Pd, Pt or Ir without moments, none an oxide, fluoride or chloride, HSE06 missed the measured gap by 0.3 eV on average, either way."}, "notes": ["If this gap lies between the filled and the empty d levels of Pd, excitations within that shell can absorb light far below it.", "Coordinates of k are in the reciprocal axes of the conventional cell."], "structure": {"cell": {"a": 6.498, "b": 7.574, "c": 10.629}, "sites": [["Cs", "4e", 0, 0.25, 0.6155], ["Zn", "4a", 0, 0, 0], ["Pd", "4c", 0.25, 0.25, 0.25], ["F", "4e", 0, 0.25, 0.9318], ["F", "16j", 0.2311, 0.065, 0.12]], "relaxed_in": "r²SCAN", "starting_structure": "a calculated one, made by putting other elements into a structure from the Materials Project or the Crystallography Open Database and relaxing it with the learned potential PET-OMat"}, "values": {"band_gap_eV": 2.92, "gap_type": "indirect", "valence_top_at": "Γ", "conduction_bottom_at": "zone-boundary point k = (0, 0, 1)", "least_direct_gap_eV": 3.02, "least_direct_gap_at": "Γ", "band_gap_with_spin_orbit_eV": 2.91}, "ground_state": {"method": "r²SCAN", "program": "dft", "energy_above_hull_meV_per_atom": 0, "band_gap_eV": 1.08, "magnetic_order": "none"}, "notes_on_the_results": {"notes": ["The gap with spin–orbit coupling is HSE06's, less the 0.01 eV that the coupling takes from the gap in r²SCAN on this structure."]}, "run_times": {"this_property": ["HSE06 single point with band energies (16 atoms, 75 k-points, bands at 7 k-points): 30 s on 16 vCPUs (AMD EPYC).", "r²SCAN+SOC single point with band energies (16 atoms, 45 k-points, with a search for the band edges over many further k-points): 18 s on 16 vCPUs (AMD EPYC).", "Together these used 13 vCPU-minutes.", "Of these, the runs added for a study of the band edges with spin–orbit coupling (methods run: r²SCAN+SOC) used 4.8 vCPU-minutes.", "A calculation may also rest on runs that weren't added for it."]}}